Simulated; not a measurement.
{"step": "Mo(HBr)(NH2)* → Mo(NH2)* + HBr*", "face": "β-Mo₂N(001)", "about": "Part of a network of reactions for the thermal atomic layer deposition of Mo2N on itself. The slab was cut from the crystal at rev-vdW-DF2's lattice (a = 4.244, c = 7.987 Å), and is 10.3 Å thick, with its lowest 67% of atoms held and Mo and N outermost. In rev-vdW-DF2 it had the lowest surface energy of 12 endings with the film's own formula, of 8 low-index faces that aren't polar, each in its smallest cell. In rev-vdW-DF2's tests of this slab with Cl, CO and an adatom, a finer k-mesh than the energies' moved an energy of adsorption by up to 0.03 eV (1.3%), a wider cell (where the site was the same) by 0.01 eV (0.4%), and more held layers by 0.01 eV (0.6%), where the percentages are of those energies' mean size. In rev-vdW-DF2 3.5% of the bulk crystal's phonon modes are imaginary, down to 125i cm⁻¹, so it may distort, though this slab didn't. By that functional's static energies this ending would take up more N wherever the film is stable, so a lone fragment here binds to a face that would probably be partly covered. Vibrations are taken on a rigid slab, so by the reduced mass the stretch of a bond to one of its N, other than H's, can be a quarter or more too low. The film is taken to be this form of the crystal, though it may grow in another, or be amorphous.", "method": "Plane-wave PAW DFT in our DFT code. rev-vdW-DF2 made the structures and vibrations, from starts that learned potentials proposed, and r²SCAN+rVV10, optB88-vdW and RPBE are single points on those structures. optB88-vdW is close kin to rev-vdW-DF2, so their agreement shows little, and RPBE has no dispersion, so it binds large fragments too weakly. A star marks what is adsorbed. Each fragment is alone in its cell on a clean face, where a film that grows is crowded and rough. Energies are electronic, with no zero-point energy unless they say so. The slab is Mo72N36, with its lowest 72 atoms held, in a cell of 1.08 nm² by 27.5 Å, with a dipole correction. Its k-mesh is 2×2 shifted for structures and 3×3 shifted for energies, which are extrapolated from a Gaussian smearing of 0.2 eV. Each energy had a search for lower electronic states. rev-vdW-DF2's also tested for a magnet, and the other methods have spin only where it found one. Wavenumbers are with the slab held still, so by the reduced mass the stretch of a bond to one of its atoms is too low, by up to about half where that atom is much the lighter. Reactants and products are each at their lowest found, and apart, from runs that aren't among those timed here. Atoms count as bonded within 1.22 times the sum of their covalent radii plus 0.1 Å, and hollows of different stacking aren't told apart.", "search": "The learned potential PET-MAD began 18 scans and 40 guesses with the bonds half made, and refined the lowest, which it also tried at 24 other places. Another learned potential climbed from 32 copies of the lowest tops. DFT tried 3 of the lowest paths, and a lower one may exist. Moves between sites and conformers are taken to be faster than the step. One calculator jumped between all these structures, which is the likely cause of any warning on its trajectory's energy.", "known_errors": ["Against 15 barriers of small molecules on Ru, Rh, Ir and NiAl, derived from measurements (three are those of functionals that match molecular beams, one of them RPBE), the mean absolute error was 0.41 eV (46% of the mean size) in rev-vdW-DF2, 0.50 (55%) in r²SCAN+rVV10, 0.35 (39%) in optB88-vdW and 0.16 (18%) in RPBE. On average rev-vdW-DF2 put the 7 from the gas 0.56 eV (77%) too low, the 5 splittings on the surface 0.29 eV (31%) too low and the 3 recombinations 0.28 eV (22%) too high. In rev-vdW-DF2, 29 differences between them of over 0.2 eV (0.87 on average) were 58% off, and 86% had the right sign. So rev-vdW-DF2 missed our pass mark (0.2 eV and 25%, with differences under 50% off and 85% right in sign). RPBE met it. Trends between faces are barely tested. No measured case had a halogen, a precursor or a large ligand, or was on Mo or a silicide.", "In all 26 whole reactions that were checked against tabulated enthalpies (of metal halides, carbonyls and RuO₄), all four methods put the way from the gaseous precursor to the film too far uphill, by a mean 1.6 to 1.9 eV a molecule (47% to 57% of the mean size). Their spread doesn't show this error, and how it's shared among the steps is unknown.", "A random 162 steps were searched again on PET-MAD alone, about three times as hard and from another seed. In rev-vdW-DF2 its top was over 0.1 eV lower (about 14% of a typical barrier) in 24, and that much higher in 11. Only 10 of the lower ones were converged saddles that lead to the products, and those were at most 0.5 eV lower.", "As a test of the program alone, VASP made r²SCAN+rVV10 single points on the same structures for 1099 steps of smaller fragments without spin. Its barriers differed from our DFT code's by a mean 0.004 eV (0.6% of their mean size), and by at most 0.03."], "outcome": "The top is a saddle that was converged on DFT's forces, with a negative curvature along its mode. DFT relaxations from its two sides gave the structures before and after it. Those could stop at 0.05 eV/Å, so either may be a shelf and no true minimum.", "top_above_the_reactants_eV": {"r²SCAN+rVV10": 0.37, "optB88-vdW": 0.49, "RPBE": 0.49}, "reaction_energy_eV": {"rev-vdW-DF2": 0.13, "r²SCAN+rVV10": 0.04, "optB88-vdW": 0.19, "RPBE": 0.31, "range": "0.27 eV, 161% of their mean size (0.15 eV without RPBE)", "signs": "agree"}, "rates": {"about": "By transition-state theory, at kT/h over the highest in free energy of the top and the two sides, with no tunnelling, diffusion or count of equivalent paths. Where two fragments meet, a constant is per site, and is to be multiplied by both coverages. The adsorbate's atoms vibrate harmonically on a rigid slab, with imaginary modes and those under 50 cm⁻¹ raised to that, which understates the entropy of what is loosely bound.", "°C": [200, 300, 400], "forward": {"rev-vdW-DF2_zero_point_change_to_the_top_eV": 0.0, "rev-vdW-DF2_prefactor_over_the_top_at_300_°C_per_s": "4.2e+12", "log10_rate_constant_per_s": {"rev-vdW-DF2": [8.0, 8.9, 9.5], "r²SCAN+rVV10": [8.6, 9.4, 9.9], "optB88-vdW": [7.4, 8.3, 9.0], "RPBE": [7.4, 8.3, 9.0], "range": [1.2, 1.1, 0.9], "range_without_RPBE": [1.2, 1.1, 0.9]}}, "backward": {"rev-vdW-DF2_zero_point_change_to_the_top_eV": -0.02, "rev-vdW-DF2_prefactor_over_the_top_at_300_°C_per_s": "2.3e+12", "log10_rate_constant_per_s": {"rev-vdW-DF2": [9.4, 9.9, 10.3], "r²SCAN+rVV10": [8.9, 9.5, 10.0], "optB88-vdW": [9.3, 9.9, 10.3], "RPBE": [10.6, 10.9, 11.1], "range": [1.7, 1.4, 1.1], "range_without_RPBE": [0.5, 0.4, 0.3]}}}, "in_rev-vdW-DF2": {"apart": {"Mo(HBr)(NH2)*": "Mo to 4 Mo; N to 1 Mo", "Mo(NH2)*": "Mo to 5 Mo and 1 N; N to 1 Mo", "HBr*": "Br to 1 Mo"}, "along_the_path": {"before": {"eV_against_the_top_on_the_structures_mesh": -0.41, "parting_Mo1–Br2_Å": 2.6, "bonded": "Mo to 5 Mo; N to 1 Mo"}, "top": {"eV_against_the_top_on_the_structures_mesh": 0.0, "parting_Mo1–Br2_Å": 3.38, "bonded": "Mo to 5 Mo and 1 N; N to 1 Mo"}, "after": {"eV_against_the_top_on_the_structures_mesh": -0.15, "parting_Mo1–Br2_Å": 4.2, "bonded": "Mo to 5 Mo and 1 N; Br to 1 Mo; N to 1 Mo"}}, "at_the_top": {"bonds_to_the_slab_Å": {"Mo1–Mo(s)": [2.39, 2.47, 2.85, 2.9, 3.3], "Mo1–N(s)": [2.62], "N4–Mo(s)": [2.19]}, "own_bonds_Å": {"Br2–H3": 1.48, "Mo1–N4": 2.11, "N4–H5": 1.03, "N4–H6": 1.02}, "bader_charge_e": -0.16, "bader_charges_e": {"Mo1": 0.44, "Br2": -0.19, "H3": 0.07, "N4": -1.18, "H5": 0.34, "H6": 0.36}, "work_function_eV": {"clean": 4.15, "with_it": 3.54}, "d_band_centre_of_the_bonded_atoms_when_clean_eV": -0.33, "largest_move_of_a_slab_atom_Å": 0.28, "wavenumbers_cm-1": "48i 30 59 105 143 169 209 271 308 349 486 595 698 719 1480 2077 3315 3414", "structure_Å": "Mo1 0.00 0.00 1.18; Br2 1.62 2.51 2.75; H3 1.16 3.20 3.98; N4 -0.92 -1.75 1.91; H5 -1.74 -1.53 2.49; H6 -0.44 -2.56 2.31; Mo(s) 0.06 -0.60 -2.06; Mo(s) 1.72 0.89 -0.35; Mo(s) -1.37 -2.08 -0.21; N(s) 0.08 2.31 -0.05; Mo(s) 1.52 -2.01 -0.26; Mo(s) -1.69 0.93 -0.24"}}, "run_times": ["a search for a fragment's poses with the learned potential PET-MAD (114 atoms): 1,093 s on 16 vCPUs (Intel Xeon).", "a search for a step's saddles with the learned potential PET-MAD (114 atoms): 1,128 s on 16 vCPUs (AMD EPYC).", "rev-vdW-DF2 search for a saddle and its ends in our DFT code, with the learned potential PET-MAD choosing the steps, 2 runs (114 atoms): 757 to 3,684 s each on 16 vCPUs (Intel Xeon).", "rev-vdW-DF2 relaxation of a slab in our DFT code (108 atoms): 56 s on 16 vCPUs (AMD EPYC).", "rev-vdW-DF2 single point on a slab in our DFT code, with a search for lower electronic states, 3 runs (108 to 114 atoms): 31 to 1,487 s each on 16 vCPUs (AMD EPYC, Intel Xeon).", "r²SCAN+rVV10 single point on a slab in our DFT code, with a search for lower electronic states, 2 runs (108 to 114 atoms): 202 to 227 s each on 16 vCPUs (AMD EPYC).", "optB88-vdW single point on a slab in our DFT code, with a search for lower electronic states, 2 runs (108 to 114 atoms): 95 to 111 s each on 16 vCPUs (AMD EPYC, Intel Xeon).", "RPBE single point on a slab in our DFT code, with a search for lower electronic states, 2 runs (108 to 114 atoms): 94 to 122 s each on 16 vCPUs (AMD EPYC, Intel Xeon).", "searches for saddles and their ends with a learned potential, and not DFT (114 atoms): 42 s on one shared H100.", "rev-vdW-DF2 force constants of an adsorbate by finite differences in our DFT code (114 atoms): 979 s on 16 vCPUs (AMD EPYC)."]}